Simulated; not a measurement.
{"formula": "Ag2MgSnS4", "space_group": "I-4", "property": "core-level shift in X-ray photoemission", "of": {"line": "Mg 2p", "reference": "magnesium, in space group 194"}, "method": {"name": "r²SCAN without spin–orbit coupling, with a core electron taken out of one atom in a supercell of 64 atoms, and the valence electrons relaxed (ΔSCF). Our own script subtracts the reference crystal's result", "program": "VASP 6.6.1, with our DFT code and pydefect 0.10.1 for a charged supercell's images", "known_error": "In our tests on 31 lines of mostly covalent crystals with a gap and no oxygen or halogen, it missed the measured shifts by 0.3 eV on average, usually too high, and by about 0.9 in diamond, AlN and ZnS, while in ionic oxides most shifts were about 1 eV too high."}, "notes": ["The hole leaves the supercell charged. The screening part includes a correction of +0.31 eV for its periodic images, with the electrons' permittivity of 5.8 to 5.9 that our DFT code gives in r²SCAN.", "Counted from the valence band's top, as the known error's measurements of such crystals are too, a shift tells as much of that top as of the atom's charge. Counted from the Fermi level, as most spectra are, the line would lie higher by up to that top's real distance from the conduction band. The top is r²SCAN's, whose error differs between kinds of state, so a small shift between two crystals with unlike tops may be the functional's.", "A positive shift is a higher binding energy than the reference's. The initial-state part is from the level's depth in the ground state, and the screening part is positive where the hole is screened less well than in the reference. Satellites, vibrations and surfaces are left out.", "The level's depth is from the crystal's own cell, and the screening part from two runs of the supercell with the same settings, with the hole and without. There the hole's atom is a species of its own, and the others may have softer PAW files.", "The reference was calculated at its measured structure.", "The remaining notes are on the crystal's structure and ground state.", "r²SCAN puts Cu's and Ag's filled d levels too high, so such a compound's gap is typically 0.6 to 1.1 eV too narrow, and can close."], "values": {"binding_energy_from_the_valence_band_top_eV": 49.74, "binding_energy_shift_eV": 0.24, "initial_state_part_eV": -1.09, "screening_part_eV": 1.33, "counted_from": "the valence band's top", "reference_counted_from": "the Fermi level"}, "structure": {"cell": {"a": 5.84, "c": 11.214}, "sites": [["Ag", "2a", 0, 0, 0], ["Ag", "2c", 0, 0.5, 0.25], ["Mg", "2b", 0, 0, 0.5], ["Sn", "2d", 0, 0.5, 0.75], ["S", "8g", 0.2306, 0.254, 0.6254]], "relaxed_in": "r²SCAN", "starting_structure": "a calculated one from the Alexandria database"}, "ground_state": {"method": "r²SCAN", "program": "our DFT code", "energy_above_hull_meV_per_atom": 5, "magnetic_order": "none"}, "run_times": {"this_property": ["Our DFT code, r²SCAN DFPT permittivity and Born charges with their ground state (8 atoms, 5×5×5 k-mesh, 7×7×7 k-mesh for the density and further k-points of its own for the field's response): 25 s on 16 vCPUs (AMD EPYC).", "pydefect, image-charge correction: 2 s on 4 vCPUs (Intel Xeon).", "Its runs, timed or not, include those on its reference."]}}